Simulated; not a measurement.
{"formula": "TaCo2B3", "space_group": "Pnma", "property": "plasma frequency and Fermi velocity", "method": {"name": "r²SCAN", "program": "The DFT code and BoltzTraP2 26.3.1", "known_error": "In our tests on 28 metals, its plasma frequencies missed the measured ones by 13% in the median and were mostly too high, most of all in the magnets Fe and FeSn, at 1.7 and 2.6 times the measured."}, "notes": ["BoltzTraP2 interpolated the bands from 1179 irreducible k-points. The sums over the Fermi surface are at 300 K, without spin–orbit coupling. The plasma frequency is Drude's, unscreened. All electrons are taken to have one mean free path λ, which isn't calculated. Correlations that make electrons heavier are left out.", "These are the figures of the magnetic order that is given, and can change much with that order.", "The remaining notes are on the crystal's structure and ground state.", "r²SCAN puts the magnetic metals Cr, Fe and Co too low in energy beside many of their compounds, so one that has been made can seem unstable, most of all where that element is among its competing phases.", "r²SCAN can give a metal moments that are too large, or that the real one lacks, and can choose the wrong order."], "values": {"plasma_frequency_eV": 2.4, "rms_fermi_velocity_1e5_m_per_s": 2.35, "resistivity_times_mean_free_path_1e-16_ohm_m2": 22.0, "lowest_plasma_frequency_eV": 2.32, "highest_plasma_frequency_eV": 2.45, "resistivity_times_mean_free_path_along_best_axis_1e-16_ohm_m2": 21.5, "resistivity_times_mean_free_path_along_worst_axis_1e-16_ohm_m2": 22.6, "spin_polarisation_of_current_percent": 35}, "structure": {"cell": {"a": 5.345, "b": 3.242, "c": 12.245}, "sites": [["Ta", "4c", 0.0415, 0.25, 0.1846], ["Co", "4c", 0.0161, 0.25, 0.4108], ["Co", "4c", 0.1493, 0.25, 0.9658], ["B", "4c", 0.1258, 0.25, 0.6896], ["B", "4c", 0.2634, 0.25, 0.5544], ["B", "4c", 0.2979, 0.25, 0.815]], "relaxed_in": "r²SCAN", "starting_structure": "a calculated one from the Materials Cloud three-dimensional crystals database, as copied in the data set Massive Atomic Diversity"}, "ground_state": {"method": "r²SCAN", "program": "dft", "energy_above_hull_meV_per_atom": 12, "magnetic_order": "ferromagnetic"}, "notes_on_the_results": {"notes": ["The plasma frequency is 2.45 eV along b, 2.43 along c and 2.32 along a, with a root mean square of 2.40.", "The resistivity times λ is 21.5 × 10⁻¹⁶ Ω m² along b, 22.0 along c and 22.6 along a, with a harmonic mean of 22.0.", "The mean plasma frequency is 1.97 eV for the majority spin and 1.36 eV for the minority spin, which add in squares. In these sums the two spins have 0.16 and 0.20 states per eV and atom, with root-mean-square velocities of 2.89 and 1.80 × 10⁵ m/s. With one relaxation time, the current's spin polarisation is 35%, in favour of the majority spin."]}, "run_times": {"this_property": ["r²SCAN single point with band energies, 11 runs (24 atoms, 432 k-points, spin-polarised): from 31 s (bands at 78 k-points) to 60 s (bands at 295 k-points) on 16 vCPUs (AMD EPYC), summing to 9.5 min.", "BoltzTraP2, band interpolation and Boltzmann transport, 4 runs (24 atoms, 18 bands): from 6 s (78 irreducible k-points) to 14 s (1,179 irreducible k-points) on 4 vCPUs (AMD EPYC), summing to 35 s.", "Together these used 2.6 vCPU-hours."]}}